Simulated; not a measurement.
{"formula": "BaSr3Ti4O12", "space_group": "I4mm", "property": "vacancy", "of": {"defect": "Ba vacancy", "charge": 0}, "method": {"name": "r²SCAN supercell, relaxed in a fixed cell", "program": "dft", "known_error": "In 25 pure metals the vacancy's energy was 0.3 eV from the measured one on average and up to 1.1 eV off, and five vacancies other than O's in compounds with a gap were 0.2 to 1.1 eV too low; no alloy or metallic compound was checked, and of magnetic compounds only two oxides, whose O vacancies were 0.3 and 0.9 eV too high."}, "notes": ["It is in a supercell of 80 atoms that repeats every 11.1 Å.", "In the compound the chemical potential of Ba is at most its element's, and wherever it is lower, the vacancy costs less by as much.", "Only the neutral defect was calculated, though in a crystal with a gap a charged one may cost less.", "The remaining notes are on the crystal's structure and ground state.", "The gap in r²SCAN is typically 20 to 30% too narrow, by our tests."], "caution": "Some of these results are doubtful; see the notes after them.", "values": {"formation_energy_with_its_atom_put_in_its_element_eV": 9.01, "the_same_with_no_atom_moved_eV": 9.99, "element_as": "bcc Ba (space group Im-3m)", "change_of_net_moment_muB": 0.0}, "structure": {"cell": {"a": 7.844, "c": 7.927}, "sites": [["Ba", "2a", 0, 0, 0.0004], ["Sr", "2a", 0, 0, 0.4955], ["Sr", "4b", 0, 0.5, 0.4962], ["Ti", "8c", 0.2497, 0.2497, 0.744], ["O", "8c", 0.2472, 0.2472, 0.5089], ["O", "8d", 0.2512, 0, 0.2589], ["O", "8d", 0.2527, 0, 0.7565]], "relaxed_in": "r²SCAN", "starting_structure": "an ordered model of a disordered alloy, made by putting other elements into a structure from the Materials Project or the Crystallography Open Database and relaxing it with the learned potential PET-OMat"}, "ground_state": {"method": "r²SCAN", "program": "dft", "energy_above_hull_meV_per_atom": 5, "magnetic_order": "none"}, "notes_on_the_results": {"notes": ["Relaxing moves the nearest atoms: 12 O by 0.04 Å outwards.", "The crystal's gap in r²SCAN is 2.26 eV, and the vacancy leaves 2.0 holes in the valence band or near it. Electrons or holes crowd the band of so small a cell, and an estimate of that, 0.25 eV, has been taken off the energy. Even so, the vacancy's energy can lie 0.5 eV from a lone one's.", "Many real oxides, nitrides and halides trap a hole on one or two anions beside a cation's vacancy, and a functional without exact exchange tends to spread it. So such a vacancy's empty levels may lie much deeper in the gap, and nothing here shows that it is a shallow acceptor.", "A learned potential (PET-OMat) gave DFT its first guess, and found no other low minimum by pushing the atoms around this vacancy. Four further starting structures for DFT had a new bond between two of the vacancy's anions. Those gave no clearly lower form. Also relaxed: the same site from a starting structure with bonded anions, 0.56 eV higher (its largest move is O's 1.37 Å and its shortest new contact is O–O at 1.47 Å); the same site from a starting structure with bonded anions, 0.60 eV higher (its largest move is O's 1.36 Å and its shortest new contact is O–O at 1.47 Å); the same site from a starting structure with bonded anions, 0.69 eV higher (its largest move is O's 0.73 Å and its shortest new contact is O–O at 1.49 Å); the same site from a starting structure with bonded anions, 0.83 eV higher."]}, "run_times": {"this_property": ["The learned potential PET-OMat, relaxations of a supercell with a vacancy (79 atoms, 1 defect position): 81 s on 16 vCPUs (AMD EPYC).", "r²SCAN relaxation in a fixed cell, 6 runs (2×2×2 k-mesh): from 21 s (80 atoms, 5 steps) to 77 s (79 atoms, 13 steps) on 16 vCPUs (AMD EPYC), summing to 4.5 min.", "r²SCAN single point, 11 runs (79 atoms): from 18 s (16 k-points) to 49 s (2×2×2 k-mesh, spin-polarised) on 16 vCPUs (AMD EPYC), summing to 7.1 min.", "r²SCAN single point, 3 runs: from 15 s (20 atoms, 4×4×4 k-mesh) to 59 s (79 atoms, 2×2×2 k-mesh) on 4 vCPUs (AMD EPYC), summing to 89 s.", "Together these used 3.6 vCPU-hours.", "Its runs, timed or not, include those on the perfect crystal, but not any shared ones behind its element's energy."]}}